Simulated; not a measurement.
{"formula": "Rb5Li6B11O22", "space_group": "C2", "property": "relaxed structure and ground state", "method": {"name": "r²SCANh", "program": "dft", "in_general": "The crystal is relaxed with density functional theory in a plane-wave PAW code, using r²SCANh, a hybrid of r²SCAN with a tenth of exact exchange, with spin. DFT starts from a learned potential's guess (PET-MAD or PET-OMat) where that lies near the starting structure, and from the starting structure too where the guess goes far. A few collinear magnetic orders are tried wherever a moment survives, and the relaxation keeps the starting symmetry unless such an order lowers it. All this is at 0 K, for perfectly ordered crystals, without zero-point energy, spin–orbit coupling, a Hubbard U or long-range dispersion forces. Here r²SCAN relaxes each crystal first and searches its magnetic orders. r²SCANh then relaxes it again on a coarser k-mesh, and its energy is corrected to the usual mesh by the change that r²SCAN shows between the two. That leaves an error of about 2 meV per atom in an insulator, and up to 20 in a metal. Where both functionals give a crystal no moments and a gap of over 0.15 eV, and r²SCAN shows that the coarser mesh displaces its structure, that is corrected in the same way."}, "structure": {"cell": {"a": 11.614, "b": 7.093, "c": 13.735, "beta": 107.01}, "sites": [["Rb", "2a", 0, 0, 0], ["Rb", "4c", 0.1794, 0.1427, 0.7872], ["Rb", "4c", 0.2021, 0.3373, 0.4113], ["Li", "4c", 0.0808, 0.5225, 0.5944], ["Li", "4c", 0.2091, 0.3099, 0.0464], ["Li", "4c", 0.2255, 0.6738, 0.7676], ["B", "2b", 0, 0.1463, 0.5], ["B", "4c", 0.0052, 0.8521, 0.4094], ["B", "4c", 0.0129, 0.7141, 0.7653], ["B", "4c", 0.0486, 0.4157, 0.1639], ["B", "4c", 0.1456, 0.5581, 0.9257], ["B", "4c", 0.1569, 0.9072, 0.3163], ["O", "2b", 0, 0.335, 0.5], ["O", "2b", 0, 0.7452, 0.5], ["O", "4c", 0.0463, 0.0426, 0.589], ["O", "4c", 0.0518, 0.5317, 0.2453], ["O", "4c", 0.0628, 0.4101, 0.9143], ["O", "4c", 0.0633, 0.7474, 0.6812], ["O", "4c", 0.0695, 0.8623, 0.2256], ["O", "4c", 0.1183, 0.7081, 0.8585], ["O", "4c", 0.1303, 0.8745, 0.4066], ["O", "4c", 0.141, 0.3111, 0.1587], ["O", "4c", 0.2367, 0.4787, 0.683], ["O", "4c", 0.2506, 0.0539, 0.0012]], "relaxed_in": "r²SCANh", "starting_structure": "a measured one from the Crystallography Open Database", "before_relaxation": {"space_group": "C2", "cell": {"a": 11.625, "b": 7.101, "c": 13.744, "beta": 106.87}, "sites": [["Rb", "2a", 0, 0, 0], ["Rb", "4c", 0.1758, 0.1466, 0.7871], ["Rb", "4c", 0.2034, 0.3501, 0.4114], ["Li", "4c", 0.0799, 0.5226, 0.5963], ["Li", "4c", 0.2077, 0.3151, 0.0458], ["Li", "4c", 0.2266, 0.6755, 0.7673], ["B", "2b", 0, 0.1541, 0.5], ["B", "4c", 0.0058, 0.8561, 0.4099], ["B", "4c", 0.0134, 0.7168, 0.7655], ["B", "4c", 0.048, 0.4195, 0.1646], ["B", "4c", 0.1471, 0.5635, 0.9269], ["B", "4c", 0.1573, 0.9113, 0.3168], ["O", "2b", 0, 0.3392, 0.5], ["O", "2b", 0, 0.7504, 0.5], ["O", "4c", 0.0457, 0.0479, 0.5894], ["O", "4c", 0.0498, 0.5354, 0.2453], ["O", "4c", 0.0629, 0.416, 0.9139], ["O", "4c", 0.0642, 0.7543, 0.6813], ["O", "4c", 0.0698, 0.8657, 0.225], ["O", "4c", 0.1184, 0.7156, 0.8587], ["O", "4c", 0.1306, 0.8768, 0.4061], ["O", "4c", 0.14, 0.3174, 0.1591], ["O", "4c", 0.2362, 0.4804, 0.6836], ["O", "4c", 0.2495, 0.0596, 0.0011]]}}, "values": {"volume_Å3_per_atom": 12.3, "density_g_per_cm3": 2.88, "formation_energy_eV_per_atom": -2.522, "band_gap_eV": 5.85, "least_direct_gap_eV": 6.0, "magnetic_order": "none"}, "measured": ["Measured at 153 K: a = 11.625 Å, b = 7.101 Å, c = 13.744 Å and β = 106.87° (Yang et al., Crystal Growth & Design, 2011; COD 4500907). The relaxed volume is 0.3% smaller. In the measured cell, the relaxed fractional coordinates put every atom within 0.06 Å of its measured place."], "notes_on_the_results": {"notes": ["Relaxed Rb₅Li₆B₁₁O₂₂: space group C2, 44 atoms in the primitive cell, 12.30 Å³ per atom, 2.88 g/cm³", "Neighbours: Rb1 and Rb2 have 10 O at 2.80 to 3.47 Å and 2 Li at 3.20 to 3.39 Å [more O from 3.78 Å]. Rb3 has 9 O at 2.70 to 3.39 Å and 1 Li at 3.05 Å [1 more O at 3.56 Å]. Li1 has 4 O at 1.89 to 2.08 Å [LiO₄, with angles of 71 to 146°]. Li2 has 5 O at 1.93 to 2.21 Å. Li3 has 4 O at 1.84 to 2.02 Å [LiO₄, with angles of 72 to 133°]. B1, B4, B5 and B6 have 3 O at 1.32 to 1.42 Å. B2 and B3 have 4 O at 1.45 to 1.49 Å. O1, O10, O11 and O12 have 1 B at 1.32 to 1.34 Å, 2 Li at 1.84 to 2.02 Å and 2 Rb at 2.88 to 3.20 Å. O2 and O6 have 2 B at 1.46 to 1.47 Å (118 to 121° apart) and 2 Li at 1.98 to 2.08 Å. O3, O4 and O9 have 2 B at 1.38 to 1.48 Å (116 to 123° apart) and 2 Rb (1 at 2.70 to 2.80 and 1 at 3.27 to 3.38 Å). O5 has 2 B at 1.40 and 1.42 Å (120° apart), 1 Li at 2.21 Å and 2 Rb at 3.14 and 3.30 Å. O7 has 2 B at 1.39 and 1.45 Å (114° apart) and 3 Rb (1 at 3.12, 1 at 3.36 and 1 at 3.47 Å). O8 has 2 B at 1.38 and 1.49 Å (124° apart), 2 Li at 2.02 and 2.17 Å and 2 Rb at 3.37 and 3.39 Å. The shortest Li–B distance is 2.38 Å, Li–Li 2.63 Å and Rb–B 3.24 Å.", "Formation energy: −2.522 eV per atom, from bcc Rb (space group Im-3m), bcc Li (space group Im-3m), α-rhombohedral B (space group R-3m) and O₂ molecules.", "Magnetism: no moments.", "r²SCAN had relaxed the crystal to 12.37 Å³ per atom.", "Band gap (r²SCANh): 5.85 eV, indirect, from a point near k = (0, 0.67, 0) to Γ. The least direct gap is 6.00 eV, at Γ. On this structure r²SCAN's gap is 5.01 eV, and its least direct gap is 5.15 eV. Here k is in the reciprocal axes of the conventional cell."]}, "run_times": {"this_calculation": ["The learned potential PET-MAD, first guess at the structure, which DFT may not use (44 atoms): 37 s on 4 vCPUs (Intel Xeon).", "r²SCAN single point, 3 runs (44 atoms): from 21 s (72 k-points) to 25 s (24 k-points, spin-polarised) on 16 vCPUs, summing to 67 s.", "r²SCAN single point (44 atoms, 9 k-points): 20 s on 4 vCPUs (Intel Xeon).", "r²SCAN relaxation (44 atoms, 24 k-points, 7 steps): 32 s on 16 vCPUs (Intel Xeon).", "r²SCANh relaxation (44 atoms, 9 k-points, 5 steps): 37 s on 16 vCPUs (AMD EPYC).", "r²SCAN single point with band energies, 2 runs (44 atoms, 24 k-points): 13 s (bands at 15 k-points) and 27 s (bands at 53 k-points) on 16 vCPUs (AMD EPYC).", "r²SCANh single point with band energies (44 atoms, 15 k-points, bands at 1 k-point): 40 s on 16 vCPUs (AMD EPYC).", "Together these used 61 vCPU-minutes."]}}